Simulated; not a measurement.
{"formula": "LiF", "space_group": "Fm-3m", "property": "the elastic constants, and the bulk, shear and Young's moduli", "method": {"name": "small strains, starting from the crystal as relaxed in AM05", "program": "VASP 6.6.1", "run_in": "AM05", "as_run": ["VASP strained the relaxed crystal, in AM05."], "in_general": "The cell is strained slightly along each independent direction, its atoms are relaxed, and the elastic constants are read from the stresses, in the ground state's own method and magnetic order. The moduli are Hill's means for a dense polycrystal at 0 K. They say how a perfect crystal gives at first, and nothing of when it yields or breaks. Our DFT code, VASP or ABINIT gives the forces and stresses, and our own scripts fit the constants to them. Outside our DFT code they also relax the atoms, and they correct VASP's stress for its cutoff."}, "notes": ["VASP strained the relaxed crystal, in AM05."], "values": {"bulk_modulus_in_GPa": 67, "shear_modulus_in_GPa": 49, "Young's_modulus_in_GPa": 118}, "structure": {"cell": {"a": 4.039}, "sites": [["Li", "4a", 0, 0, 0], ["F", "4b", 0.5, 0.5, 0.5]], "relaxed_in": "AM05", "starting_structure": "a measured one from the Crystallography Open Database"}, "notes_on_the_results": {"notes": ["Elastic constants in GPa (atoms relaxed under strains of about 1%): C₁₁ = 114, C₁₂ = 43.5, C₄₄ = 60.3.", "A polycrystal, by Hill's mean: bulk modulus 67.2 GPa, shear modulus 48.7 GPa, Young's modulus 118 GPa, Poisson's ratio 0.21."]}, "run_times": {"this_calculation": ["The learned potential PET-OMat, finite-difference Hessian to precondition DFT's relaxation, 2 runs (2 atoms): 1 s each on 4 vCPUs (AMD EPYC).", "VASP, AM05 relaxation in a fixed cell for the elastic constants, 2 runs (2 atoms, 10×10×10 k-mesh, 1 step): 9 to 17 s each on 16 vCPUs.", "Together these used 7.1 vCPU-minutes."]}}